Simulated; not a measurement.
{"series": "dissociative adsorption, as the reaction changes (crystal: Si; face: (001)-2×1 with rebonded SB steps; cover of the other sites: none; at the two atoms of the upper terrace's last dimer (bare Si and bare Si))", "what_changes": "the reaction", "about": "These values are gathered from the members' own records, and the series may have further members that aren't given here. A pair of members is compared in the methods that have both. The methods disagree on it if two put it in opposite orders, each by more than any stated margin, and it's otherwise too close to tell if one is within that margin. Signs are counted likewise. A percentage is null where the mean size is within the margin. Agreement between methods doesn't show that they're right.", "quantities": [{"quantity": "the barrier from the lowest earlier minimum on the surface to the saddle, in eV", "methods_and_checks": ["Plane-wave PAW DFT on slabs in the DFT code, with no zero-point terms. A learned potential proposed the structures, r²SCAN+rVV10 converged them, and any other method is a single point on those. This sort of step missed our check against measurements. Against 3 measured activation energies of hydrides' and HCl's sticking on Si(001) and Ge(001), with zero-point terms added and the lowest of our mechanisms for each, r²SCAN+rVV10 was off by 0.33 eV on average (98% of their mean size), and too low in each. On the same structures the error was 0.26 eV (77%) in HSE06-D3(BJ), 0.21 eV (62%) in rev-vdW-DF2, 0.19 eV (57%) in RPBE. An apparent activation energy of sticking is only a rough measure of the saddle's energy from the gas. RPBE has no dispersion term, so can put a state that dispersion binds, as it does a large adsorbed molecule, far too high. The methods' agreement is therefore also counted without it."], "members": [{"member": "AsH₂C(CH₃)₃(g) → AsHC(CH₃)₃* + H*", "note": "Its own record lists a doubt. In one of its states a bare dimer is flat, and the methods disagree on what that costs.", "r²SCAN+rVV10": 0.85, "HSE06-D3(BJ)": 0.93, "rev-vdW-DF2": 0.75, "RPBE": 0.64}, {"member": "AsH₃(g) → AsH₂* + H*", "note": "Its own record lists a doubt.", "r²SCAN+rVV10": 0.53, "HSE06-D3(BJ)": 0.59, "rev-vdW-DF2": 0.52, "RPBE": 0.52}, {"member": "BH₃(g) → BH₂* + H*", "note": "Its own record lists a doubt. In one of its states a bare dimer is flat, and the methods disagree on what that costs. In its lowest product a fragment is also bonded to a further atom of the surface, and other members may have missed such a form.", "r²SCAN+rVV10": 0.1, "HSE06-D3(BJ)": 0.1, "rev-vdW-DF2": 0.09, "RPBE": 0.1}, {"member": "GeH₄(g) → GeH₃* + H*", "note": "Its own record says why its value may be off, so it's left out here."}, {"member": "Ge₂H₆(g) → Ge₂H₅* + H*", "note": "Its own record lists a doubt.", "r²SCAN+rVV10": 0.47, "HSE06-D3(BJ)": 0.5, "rev-vdW-DF2": 0.47, "RPBE": 0.16}, {"member": "H₂O(g) → OH* + H*", "note": "Its own record lists a doubt.", "r²SCAN+rVV10": 0.49, "HSE06-D3(BJ)": 0.53, "rev-vdW-DF2": 0.45, "RPBE": 0.45}, {"member": "NH₃(g) → NH₂* + H*", "note": "Its own record lists a doubt.", "r²SCAN+rVV10": 1.09, "HSE06-D3(BJ)": 1.16, "rev-vdW-DF2": 1.03, "RPBE": 1.03}, {"member": "PH₃(g) → PH₂* + H*", "note": "Its own record lists a doubt. In one of its states a bare dimer is flat, and the methods disagree on what that costs.", "r²SCAN+rVV10": 0.85, "HSE06-D3(BJ)": 0.87, "rev-vdW-DF2": 0.77, "RPBE": 0.71}, {"member": "SbH₃(g) → SbH₂* + H*", "note": "No path was found."}, {"member": "SiHCl₃(g) → SiCl₃* + H*", "note": "Its own record lists a doubt.", "r²SCAN+rVV10": 0.47, "HSE06-D3(BJ)": 0.45, "rev-vdW-DF2": 0.49, "RPBE": 0.37}, {"member": "SiH₂Cl₂(g) → SiHCl₂* + H*", "note": "Its own record lists a doubt.", "r²SCAN+rVV10": 0.36, "HSE06-D3(BJ)": 0.39, "rev-vdW-DF2": 0.41, "RPBE": 0.11}, {"member": "SiH₃CH₃(g) → SiH₂CH₃* + H*", "note": "Its own record lists a doubt.", "r²SCAN+rVV10": 0.21, "HSE06-D3(BJ)": 0.21, "rev-vdW-DF2": 0.27, "RPBE": 0.25}, {"member": "SiH₃Cl(g) → SiH₂Cl* + H*", "note": "Its own record lists a doubt.", "r²SCAN+rVV10": 0.08, "HSE06-D3(BJ)": 0.09, "rev-vdW-DF2": 0.19, "RPBE": 0.0}, {"member": "SiH₄(g) → SiH₃* + H*", "note": "Its own record lists a doubt.", "r²SCAN+rVV10": 0.38, "HSE06-D3(BJ)": 0.37, "rev-vdW-DF2": 0.43, "RPBE": 0.25}, {"member": "Si₂H₆(g) → Si₂H₅* + H*", "note": "Its own record lists a doubt.", "r²SCAN+rVV10": 0.34, "HSE06-D3(BJ)": 0.34, "rev-vdW-DF2": 0.37, "RPBE": 0.12}, {"member": "Si₃H₈(g) → SiH(SiH₃)₂* + H*", "note": "Its own record lists a doubt.", "r²SCAN+rVV10": 0.53, "HSE06-D3(BJ)": 0.57, "rev-vdW-DF2": 0.5, "RPBE": 0.03}, {"member": "SnH₄(g) → SnH₃* + H*", "note": "No saddle was found, and the barrier is unknown."}], "agreement": {"margin": 0.03, "all methods but RPBE": {"on_each_member's_sign": {"agree": 14, "disagree": 0}, "on_each_pair's_order": {"agree": 78, "disagree": 1, "too_close_to_tell": 12}}, "all methods": {"on_each_member's_sign": {"agree": 12, "disagree": 0, "too_close_to_tell": 2}, "on_each_pair's_order": {"agree": 64, "disagree": 16, "too_close_to_tell": 11}}, "HSE06-D3(BJ) against r²SCAN+rVV10": {"on_each_member's_sign": {"agree": 14, "disagree": 0}, "on_each_pair's_order": {"agree": 82, "disagree": 0, "too_close_to_tell": 9}, "mean_difference": 0.025, "mean_absolute_difference_as_percent_of_the_mean_size": 6.1, "mean_absolute_difference_in_changes_between_members_as_percent_of_their_mean_size": 11.0}, "rev-vdW-DF2 against r²SCAN+rVV10": {"on_each_member's_sign": {"agree": 14, "disagree": 0}, "on_each_pair's_order": {"agree": 79, "disagree": 0, "too_close_to_tell": 12}, "mean_difference": -0.000714, "mean_absolute_difference_as_percent_of_the_mean_size": 9.6, "mean_absolute_difference_in_changes_between_members_as_percent_of_their_mean_size": 21.2}, "RPBE against r²SCAN+rVV10": {"on_each_member's_sign": {"agree": 12, "disagree": 0, "too_close_to_tell": 2}, "on_each_pair's_order": {"agree": 67, "disagree": 12, "too_close_to_tell": 12}, "mean_difference": -0.144, "mean_absolute_difference_as_percent_of_the_mean_size": 31.0, "mean_absolute_difference_in_changes_between_members_as_percent_of_their_mean_size": 49.9}}}, {"quantity": "the largest rise on the whole way from the reactants to the products, any desorption included, in eV", "methods_and_checks": ["Plane-wave PAW DFT on slabs in the DFT code, with no zero-point terms. A learned potential proposed the structures, r²SCAN+rVV10 converged them, and any other method is a single point on those. This sort of step missed our check against measurements. Against 3 measured activation energies of hydrides' and HCl's sticking on Si(001) and Ge(001), with zero-point terms added and the lowest of our mechanisms for each, r²SCAN+rVV10 was off by 0.33 eV on average (98% of their mean size), and too low in each. On the same structures the error was 0.26 eV (77%) in HSE06-D3(BJ), 0.21 eV (62%) in rev-vdW-DF2, 0.19 eV (57%) in RPBE. An apparent activation energy of sticking is only a rough measure of the saddle's energy from the gas. RPBE has no dispersion term, so can put a state that dispersion binds, as it does a large adsorbed molecule, far too high. The methods' agreement is therefore also counted without it."], "members": [{"member": "AsH₂C(CH₃)₃(g) → AsHC(CH₃)₃* + H*", "note": "Its own record lists a doubt. In one of its states a bare dimer is flat, and the methods disagree on what that costs.", "r²SCAN+rVV10": 0.85, "HSE06-D3(BJ)": 0.93, "rev-vdW-DF2": 0.75, "RPBE": 0.64}, {"member": "AsH₃(g) → AsH₂* + H*", "note": "Its own record lists a doubt.", "r²SCAN+rVV10": 0.53, "HSE06-D3(BJ)": 0.59, "rev-vdW-DF2": 0.52, "RPBE": 0.52}, {"member": "BH₃(g) → BH₂* + H*", "note": "Its own record lists a doubt. In one of its states a bare dimer is flat, and the methods disagree on what that costs. In its lowest product a fragment is also bonded to a further atom of the surface, and other members may have missed such a form.", "r²SCAN+rVV10": 0.1, "HSE06-D3(BJ)": 0.1, "rev-vdW-DF2": 0.09, "RPBE": 0.1}, {"member": "GeH₄(g) → GeH₃* + H*", "note": "Its own record says why its value may be off, so it's left out here."}, {"member": "Ge₂H₆(g) → Ge₂H₅* + H*", "note": "Its own record lists a doubt.", "r²SCAN+rVV10": 0.47, "HSE06-D3(BJ)": 0.5, "rev-vdW-DF2": 0.47, "RPBE": 0.21}, {"member": "H₂O(g) → OH* + H*", "note": "Its own record lists a doubt.", "r²SCAN+rVV10": 0.49, "HSE06-D3(BJ)": 0.53, "rev-vdW-DF2": 0.45, "RPBE": 0.45}, {"member": "NH₃(g) → NH₂* + H*", "note": "Its own record lists a doubt.", "r²SCAN+rVV10": 1.09, "HSE06-D3(BJ)": 1.16, "rev-vdW-DF2": 1.03, "RPBE": 1.03}, {"member": "PH₃(g) → PH₂* + H*", "note": "Its own record lists a doubt. In one of its states a bare dimer is flat, and the methods disagree on what that costs.", "r²SCAN+rVV10": 0.85, "HSE06-D3(BJ)": 0.87, "rev-vdW-DF2": 0.77, "RPBE": 0.71}, {"member": "SbH₃(g) → SbH₂* + H*", "note": "No path was found."}, {"member": "SiHCl₃(g) → SiCl₃* + H*", "note": "Its own record lists a doubt.", "r²SCAN+rVV10": 0.47, "HSE06-D3(BJ)": 0.45, "rev-vdW-DF2": 0.49, "RPBE": 0.55}, {"member": "SiH₂Cl₂(g) → SiHCl₂* + H*", "note": "Its own record lists a doubt.", "r²SCAN+rVV10": 0.36, "HSE06-D3(BJ)": 0.39, "rev-vdW-DF2": 0.41, "RPBE": 0.35}, {"member": "SiH₃CH₃(g) → SiH₂CH₃* + H*", "note": "Its own record lists a doubt.", "r²SCAN+rVV10": 0.21, "HSE06-D3(BJ)": 0.21, "rev-vdW-DF2": 0.27, "RPBE": 0.28}, {"member": "SiH₃Cl(g) → SiH₂Cl* + H*", "note": "Its own record lists a doubt.", "r²SCAN+rVV10": 0.08, "HSE06-D3(BJ)": 0.09, "rev-vdW-DF2": 0.19, "RPBE": 0.13}, {"member": "SiH₄(g) → SiH₃* + H*", "note": "Its own record lists a doubt.", "r²SCAN+rVV10": 0.38, "HSE06-D3(BJ)": 0.37, "rev-vdW-DF2": 0.43, "RPBE": 0.29}, {"member": "Si₂H₆(g) → Si₂H₅* + H*", "note": "Its own record lists a doubt.", "r²SCAN+rVV10": 0.34, "HSE06-D3(BJ)": 0.34, "rev-vdW-DF2": 0.37, "RPBE": 0.21}, {"member": "Si₃H₈(g) → SiH(SiH₃)₂* + H*", "note": "Its own record lists a doubt.", "r²SCAN+rVV10": 0.53, "HSE06-D3(BJ)": 0.57, "rev-vdW-DF2": 0.5, "RPBE": 0.2}, {"member": "SnH₄(g) → SnH₃* + H*", "note": "No saddle was found, and the barrier is unknown."}], "agreement": {"margin": 0.03, "all methods but RPBE": {"on_each_member's_sign": {"agree": 14, "disagree": 0}, "on_each_pair's_order": {"agree": 78, "disagree": 1, "too_close_to_tell": 12}}, "all methods": {"on_each_member's_sign": {"agree": 14, "disagree": 0}, "on_each_pair's_order": {"agree": 67, "disagree": 12, "too_close_to_tell": 12}}, "HSE06-D3(BJ) against r²SCAN+rVV10": {"on_each_member's_sign": {"agree": 14, "disagree": 0}, "on_each_pair's_order": {"agree": 82, "disagree": 0, "too_close_to_tell": 9}, "mean_difference": 0.025, "mean_absolute_difference_as_percent_of_the_mean_size": 6.1, "mean_absolute_difference_in_changes_between_members_as_percent_of_their_mean_size": 11.0}, "rev-vdW-DF2 against r²SCAN+rVV10": {"on_each_member's_sign": {"agree": 14, "disagree": 0}, "on_each_pair's_order": {"agree": 79, "disagree": 0, "too_close_to_tell": 12}, "mean_difference": -0.000714, "mean_absolute_difference_as_percent_of_the_mean_size": 9.6, "mean_absolute_difference_in_changes_between_members_as_percent_of_their_mean_size": 21.2}, "RPBE against r²SCAN+rVV10": {"on_each_member's_sign": {"agree": 14, "disagree": 0}, "on_each_pair's_order": {"agree": 69, "disagree": 9, "too_close_to_tell": 13}, "mean_difference": -0.0771, "mean_absolute_difference_as_percent_of_the_mean_size": 21.9, "mean_absolute_difference_in_changes_between_members_as_percent_of_their_mean_size": 44.3}}}, {"quantity": "the saddle's energy from the gas, in eV", "methods_and_checks": ["Plane-wave PAW DFT on slabs in the DFT code, with no zero-point terms. A learned potential proposed the structures, r²SCAN+rVV10 converged them, and any other method is a single point on those. This sort of step missed our check against measurements. Against 3 measured activation energies of hydrides' and HCl's sticking on Si(001) and Ge(001), with zero-point terms added and the lowest of our mechanisms for each, r²SCAN+rVV10 was off by 0.33 eV on average (98% of their mean size), and too low in each. On the same structures the error was 0.26 eV (77%) in HSE06-D3(BJ), 0.21 eV (62%) in rev-vdW-DF2, 0.19 eV (57%) in RPBE. An apparent activation energy of sticking is only a rough measure of the saddle's energy from the gas. RPBE has no dispersion term, so can put a state that dispersion binds, as it does a large adsorbed molecule, far too high. The methods' agreement is therefore also counted without it."], "members": [{"member": "AsH₂C(CH₃)₃(g) → AsHC(CH₃)₃* + H*", "note": "Its own record lists a doubt. In one of its states a bare dimer is flat, and the methods disagree on what that costs.", "r²SCAN+rVV10": -0.79, "HSE06-D3(BJ)": -0.99, "rev-vdW-DF2": -0.68, "RPBE": -0.09}, {"member": "AsH₃(g) → AsH₂* + H*", "note": "Its own record lists a doubt.", "r²SCAN+rVV10": -0.24, "HSE06-D3(BJ)": -0.42, "rev-vdW-DF2": -0.17, "RPBE": 0.15}, {"member": "BH₃(g) → BH₂* + H*", "note": "Its own record lists a doubt. In one of its states a bare dimer is flat, and the methods disagree on what that costs. In its lowest product a fragment is also bonded to a further atom of the surface, and other members may have missed such a form.", "r²SCAN+rVV10": -2.03, "HSE06-D3(BJ)": -2.02, "rev-vdW-DF2": -1.81, "RPBE": -1.55}, {"member": "GeH₄(g) → GeH₃* + H*", "note": "Its own record says why its value may be off, so it's left out here."}, {"member": "Ge₂H₆(g) → Ge₂H₅* + H*", "note": "Its own record lists a doubt.", "r²SCAN+rVV10": -0.27, "HSE06-D3(BJ)": -0.46, "rev-vdW-DF2": -0.24, "RPBE": 0.21}, {"member": "H₂O(g) → OH* + H*", "note": "Its own record lists a doubt.", "r²SCAN+rVV10": -0.46, "HSE06-D3(BJ)": -0.39, "rev-vdW-DF2": -0.36, "RPBE": -0.02}, {"member": "NH₃(g) → NH₂* + H*", "note": "Its own record lists a doubt.", "r²SCAN+rVV10": -0.51, "HSE06-D3(BJ)": -0.47, "rev-vdW-DF2": -0.4, "RPBE": -0.05}, {"member": "PH₃(g) → PH₂* + H*", "note": "Its own record lists a doubt. In one of its states a bare dimer is flat, and the methods disagree on what that costs.", "r²SCAN+rVV10": -0.43, "HSE06-D3(BJ)": -0.54, "rev-vdW-DF2": -0.34, "RPBE": -0.03}, {"member": "SbH₃(g) → SbH₂* + H*", "note": "No path was found."}, {"member": "SiHCl₃(g) → SiCl₃* + H*", "note": "Its own record lists a doubt.", "r²SCAN+rVV10": 0.03, "HSE06-D3(BJ)": -0.17, "rev-vdW-DF2": 0.04, "RPBE": 0.55}, {"member": "SiH₂Cl₂(g) → SiHCl₂* + H*", "note": "Its own record lists a doubt.", "r²SCAN+rVV10": -0.14, "HSE06-D3(BJ)": -0.32, "rev-vdW-DF2": -0.09, "RPBE": 0.35}, {"member": "SiH₃CH₃(g) → SiH₂CH₃* + H*", "note": "Its own record lists a doubt.", "r²SCAN+rVV10": -0.2, "HSE06-D3(BJ)": -0.33, "rev-vdW-DF2": -0.1, "RPBE": 0.28}, {"member": "SiH₃Cl(g) → SiH₂Cl* + H*", "note": "Its own record lists a doubt.", "r²SCAN+rVV10": -0.28, "HSE06-D3(BJ)": -0.43, "rev-vdW-DF2": -0.19, "RPBE": 0.13}, {"member": "SiH₄(g) → SiH₃* + H*", "note": "Its own record lists a doubt.", "r²SCAN+rVV10": -0.06, "HSE06-D3(BJ)": -0.19, "rev-vdW-DF2": 0.02, "RPBE": 0.29}, {"member": "Si₂H₆(g) → Si₂H₅* + H*", "note": "Its own record lists a doubt.", "r²SCAN+rVV10": -0.29, "HSE06-D3(BJ)": -0.49, "rev-vdW-DF2": -0.23, "RPBE": 0.21}, {"member": "Si₃H₈(g) → SiH(SiH₃)₂* + H*", "note": "Its own record lists a doubt.", "r²SCAN+rVV10": -0.33, "HSE06-D3(BJ)": -0.57, "rev-vdW-DF2": -0.32, "RPBE": 0.2}, {"member": "SnH₄(g) → SnH₃* + H*", "note": "No saddle was found, and the barrier is unknown."}], "agreement": {"margin": 0.03, "all methods but RPBE": {"on_each_member's_sign": {"agree": 12, "disagree": 1, "too_close_to_tell": 1}, "on_each_pair's_order": {"agree": 73, "disagree": 6, "too_close_to_tell": 12}}, "all methods": {"on_each_member's_sign": {"agree": 3, "disagree": 9, "too_close_to_tell": 2}, "on_each_pair's_order": {"agree": 65, "disagree": 13, "too_close_to_tell": 13}}, "HSE06-D3(BJ) against r²SCAN+rVV10": {"on_each_member's_sign": {"agree": 13, "disagree": 0, "too_close_to_tell": 1}, "on_each_pair's_order": {"agree": 73, "disagree": 6, "too_close_to_tell": 12}, "mean_difference": -0.128, "mean_absolute_difference_as_percent_of_the_mean_size": 33.5, "mean_absolute_difference_in_changes_between_members_as_percent_of_their_mean_size": 23.5}, "rev-vdW-DF2 against r²SCAN+rVV10": {"on_each_member's_sign": {"agree": 12, "disagree": 0, "too_close_to_tell": 2}, "on_each_pair's_order": {"agree": 82, "disagree": 0, "too_close_to_tell": 9}, "mean_difference": 0.0807, "mean_absolute_difference_as_percent_of_the_mean_size": 18.6, "mean_absolute_difference_in_changes_between_members_as_percent_of_their_mean_size": 12.6}, "RPBE against r²SCAN+rVV10": {"on_each_member's_sign": {"agree": 3, "disagree": 8, "too_close_to_tell": 3}, "on_each_pair's_order": {"agree": 76, "disagree": 4, "too_close_to_tell": 11}, "mean_difference": 0.474, "mean_absolute_difference_as_percent_of_the_mean_size": 109.4, "mean_absolute_difference_in_changes_between_members_as_percent_of_their_mean_size": 19.7}}}, {"quantity": "the adsorption energy, in eV", "methods_and_checks": ["Plane-wave PAW DFT on slabs in the DFT code, with no zero-point terms. A learned potential proposed the structures, r²SCAN+rVV10 converged them, and any other method is a single point on those. This sort of step missed our check against measurements. Against 3 measured activation energies of hydrides' and HCl's sticking on Si(001) and Ge(001), with zero-point terms added and the lowest of our mechanisms for each, r²SCAN+rVV10 was off by 0.33 eV on average (98% of their mean size), and too low in each. On the same structures the error was 0.26 eV (77%) in HSE06-D3(BJ), 0.21 eV (62%) in rev-vdW-DF2, 0.19 eV (57%) in RPBE. An apparent activation energy of sticking is only a rough measure of the saddle's energy from the gas. RPBE has no dispersion term, so can put a state that dispersion binds, as it does a large adsorbed molecule, far too high. The methods' agreement is therefore also counted without it."], "members": [{"member": "AsH₂C(CH₃)₃(g) → AsHC(CH₃)₃* + H*", "note": "Its own record lists a doubt. In one of its states a bare dimer is flat, and the methods disagree on what that costs.", "r²SCAN+rVV10": -1.64, "HSE06-D3(BJ)": -1.91, "rev-vdW-DF2": -1.44, "RPBE": -0.72}, {"member": "AsH₃(g) → AsH₂* + H*", "note": "Its own record lists a doubt.", "r²SCAN+rVV10": -0.78, "HSE06-D3(BJ)": -1.01, "rev-vdW-DF2": -0.69, "RPBE": -0.36}, {"member": "BH₃(g) → BH₂* + H*", "note": "Its own record lists a doubt. In one of its states a bare dimer is flat, and the methods disagree on what that costs. In its lowest product a fragment is also bonded to a further atom of the surface, and other members may have missed such a form.", "r²SCAN+rVV10": -2.12, "HSE06-D3(BJ)": -2.12, "rev-vdW-DF2": -1.9, "RPBE": -1.65}, {"member": "GeH₄(g) → GeH₃* + H*", "note": "Its own record lists a doubt.", "r²SCAN+rVV10": -0.5, "HSE06-D3(BJ)": -0.61, "rev-vdW-DF2": -0.47, "RPBE": -0.03}, {"member": "Ge₂H₆(g) → Ge₂H₅* + H*", "note": "Its own record lists a doubt.", "r²SCAN+rVV10": -0.74, "HSE06-D3(BJ)": -0.97, "rev-vdW-DF2": -0.71, "RPBE": 0.05}, {"member": "H₂O(g) → OH* + H*", "note": "Its own record lists a doubt.", "r²SCAN+rVV10": -0.95, "HSE06-D3(BJ)": -0.93, "rev-vdW-DF2": -0.81, "RPBE": -0.48}, {"member": "NH₃(g) → NH₂* + H*", "note": "Its own record lists a doubt.", "r²SCAN+rVV10": -1.6, "HSE06-D3(BJ)": -1.63, "rev-vdW-DF2": -1.42, "RPBE": -1.08}, {"member": "PH₃(g) → PH₂* + H*", "note": "Its own record lists a doubt. In one of its states a bare dimer is flat, and the methods disagree on what that costs.", "r²SCAN+rVV10": -1.28, "HSE06-D3(BJ)": -1.41, "rev-vdW-DF2": -1.11, "RPBE": -0.74}, {"member": "SiHCl₃(g) → SiCl₃* + H*", "note": "Its own record lists a doubt.", "r²SCAN+rVV10": -0.45, "HSE06-D3(BJ)": -0.62, "rev-vdW-DF2": -0.45, "RPBE": 0.18}, {"member": "SiH₂Cl₂(g) → SiHCl₂* + H*", "note": "Its own record lists a doubt.", "r²SCAN+rVV10": -0.5, "HSE06-D3(BJ)": -0.71, "rev-vdW-DF2": -0.49, "RPBE": 0.24}, {"member": "SiH₃CH₃(g) → SiH₂CH₃* + H*", "note": "Its own record lists a doubt.", "r²SCAN+rVV10": -0.41, "HSE06-D3(BJ)": -0.54, "rev-vdW-DF2": -0.37, "RPBE": 0.04}, {"member": "SiH₃Cl(g) → SiH₂Cl* + H*", "note": "Its own record lists a doubt.", "r²SCAN+rVV10": -0.36, "HSE06-D3(BJ)": -0.52, "rev-vdW-DF2": -0.38, "RPBE": 0.13}, {"member": "SiH₄(g) → SiH₃* + H*", "note": "Its own record lists a doubt.", "r²SCAN+rVV10": -0.44, "HSE06-D3(BJ)": -0.56, "rev-vdW-DF2": -0.41, "RPBE": 0.04}, {"member": "Si₂H₆(g) → Si₂H₅* + H*", "note": "Its own record lists a doubt.", "r²SCAN+rVV10": -0.63, "HSE06-D3(BJ)": -0.83, "rev-vdW-DF2": -0.6, "RPBE": 0.08}, {"member": "Si₃H₈(g) → SiH(SiH₃)₂* + H*", "note": "Its own record lists a doubt.", "r²SCAN+rVV10": -0.87, "HSE06-D3(BJ)": -1.14, "rev-vdW-DF2": -0.82, "RPBE": 0.18}, {"member": "SnH₄(g) → SnH₃* + H*", "note": "Its own record lists a doubt.", "r²SCAN+rVV10": -0.75, "HSE06-D3(BJ)": -0.89, "rev-vdW-DF2": -0.66, "RPBE": -0.22}], "agreement": {"margin": 0.03, "all methods but RPBE": {"on_each_member's_sign": {"agree": 16, "disagree": 0}, "on_each_pair's_order": {"agree": 107, "disagree": 3, "too_close_to_tell": 10}}, "all methods": {"on_each_member's_sign": {"agree": 7, "disagree": 8, "too_close_to_tell": 1}, "on_each_pair's_order": {"agree": 84, "disagree": 25, "too_close_to_tell": 11}}, "HSE06-D3(BJ) against r²SCAN+rVV10": {"on_each_member's_sign": {"agree": 16, "disagree": 0}, "on_each_pair's_order": {"agree": 110, "disagree": 3, "too_close_to_tell": 7}, "mean_difference": -0.149, "mean_absolute_difference_as_percent_of_the_mean_size": 17.3, "mean_absolute_difference_in_changes_between_members_as_percent_of_their_mean_size": 18.0}, "rev-vdW-DF2 against r²SCAN+rVV10": {"on_each_member's_sign": {"agree": 16, "disagree": 0}, "on_each_pair's_order": {"agree": 109, "disagree": 0, "too_close_to_tell": 11}, "mean_difference": 0.0806, "mean_absolute_difference_as_percent_of_the_mean_size": 9.5, "mean_absolute_difference_in_changes_between_members_as_percent_of_their_mean_size": 15.6}, "RPBE against r²SCAN+rVV10": {"on_each_member's_sign": {"agree": 7, "disagree": 8, "too_close_to_tell": 1}, "on_each_pair's_order": {"agree": 91, "disagree": 19, "too_close_to_tell": 10}, "mean_difference": 0.605, "mean_absolute_difference_as_percent_of_the_mean_size": 69.0, "mean_absolute_difference_in_changes_between_members_as_percent_of_their_mean_size": 35.4}}}, {"quantity": "the reaction energy, in eV", "methods_and_checks": ["Plane-wave PAW DFT on slabs in the DFT code, with no zero-point terms. A learned potential proposed the structures, r²SCAN+rVV10 converged them, and any other method is a single point on those. This sort of step missed our check against measurements. Against 3 measured activation energies of hydrides' and HCl's sticking on Si(001) and Ge(001), with zero-point terms added and the lowest of our mechanisms for each, r²SCAN+rVV10 was off by 0.33 eV on average (98% of their mean size), and too low in each. On the same structures the error was 0.26 eV (77%) in HSE06-D3(BJ), 0.21 eV (62%) in rev-vdW-DF2, 0.19 eV (57%) in RPBE. An apparent activation energy of sticking is only a rough measure of the saddle's energy from the gas. RPBE has no dispersion term, so can put a state that dispersion binds, as it does a large adsorbed molecule, far too high. The methods' agreement is therefore also counted without it."], "members": [{"member": "AsH₂C(CH₃)₃(g) → AsHC(CH₃)₃* + H*", "note": "Its own record lists a doubt. In one of its states a bare dimer is flat, and the methods disagree on what that costs.", "r²SCAN+rVV10": -2.59, "HSE06-D3(BJ)": -2.76, "rev-vdW-DF2": -2.37, "RPBE": -1.65}, {"member": "AsH₃(g) → AsH₂* + H*", "note": "Its own record lists a doubt.", "r²SCAN+rVV10": -2.38, "HSE06-D3(BJ)": -2.49, "rev-vdW-DF2": -2.16, "RPBE": -1.83}, {"member": "BH₃(g) → BH₂* + H*", "note": "Its own record lists a doubt. In one of its states a bare dimer is flat, and the methods disagree on what that costs. In its lowest product a fragment is also bonded to a further atom of the surface, and other members may have missed such a form.", "r²SCAN+rVV10": -2.54, "HSE06-D3(BJ)": -2.6, "rev-vdW-DF2": -2.34, "RPBE": -2.01}, {"member": "GeH₄(g) → GeH₃* + H*", "note": "Its own record lists a doubt.", "r²SCAN+rVV10": -2.27, "HSE06-D3(BJ)": -2.38, "rev-vdW-DF2": -2.06, "RPBE": -1.75}, {"member": "Ge₂H₆(g) → Ge₂H₅* + H*", "note": "Its own record lists a doubt.", "r²SCAN+rVV10": -2.44, "HSE06-D3(BJ)": -2.63, "rev-vdW-DF2": -2.24, "RPBE": -1.71}, {"member": "H₂O(g) → OH* + H*", "note": "Its own record lists a doubt.", "r²SCAN+rVV10": -2.6, "HSE06-D3(BJ)": -2.48, "rev-vdW-DF2": -2.34, "RPBE": -2.06}, {"member": "NH₃(g) → NH₂* + H*", "note": "Its own record lists a doubt.", "r²SCAN+rVV10": -2.22, "HSE06-D3(BJ)": -2.16, "rev-vdW-DF2": -1.98, "RPBE": -1.66}, {"member": "PH₃(g) → PH₂* + H*", "note": "Its own record lists a doubt. In one of its states a bare dimer is flat, and the methods disagree on what that costs.", "r²SCAN+rVV10": -2.24, "HSE06-D3(BJ)": -2.32, "rev-vdW-DF2": -2.02, "RPBE": -1.71}, {"member": "SbH₃(g) → SbH₂* + H*", "note": "Its own record lists a doubt.", "r²SCAN+rVV10": -2.52, "HSE06-D3(BJ)": -2.67, "rev-vdW-DF2": -2.3, "RPBE": -1.95}, {"member": "SiHCl₃(g) → SiCl₃* + H*", "note": "Its own record lists a doubt.", "r²SCAN+rVV10": -2.33, "HSE06-D3(BJ)": -2.53, "rev-vdW-DF2": -2.16, "RPBE": -1.56}, {"member": "SiH₂Cl₂(g) → SiHCl₂* + H*", "note": "Its own record lists a doubt.", "r²SCAN+rVV10": -2.22, "HSE06-D3(BJ)": -2.37, "rev-vdW-DF2": -2.03, "RPBE": -1.6}, {"member": "SiH₃CH₃(g) → SiH₂CH₃* + H*", "note": "Its own record lists a doubt.", "r²SCAN+rVV10": -2.19, "HSE06-D3(BJ)": -2.3, "rev-vdW-DF2": -1.98, "RPBE": -1.64}, {"member": "SiH₃Cl(g) → SiH₂Cl* + H*", "note": "Its own record lists a doubt.", "r²SCAN+rVV10": -2.18, "HSE06-D3(BJ)": -2.31, "rev-vdW-DF2": -1.97, "RPBE": -1.6}, {"member": "SiH₄(g) → SiH₃* + H*", "note": "Its own record lists a doubt.", "r²SCAN+rVV10": -2.14, "HSE06-D3(BJ)": -2.24, "rev-vdW-DF2": -1.93, "RPBE": -1.65}, {"member": "Si₂H₆(g) → Si₂H₅* + H*", "note": "Its own record lists a doubt.", "r²SCAN+rVV10": -2.34, "HSE06-D3(BJ)": -2.55, "rev-vdW-DF2": -2.15, "RPBE": -1.6}, {"member": "Si₃H₈(g) → SiH(SiH₃)₂* + H*", "note": "Its own record lists a doubt.", "r²SCAN+rVV10": -2.52, "HSE06-D3(BJ)": -2.79, "rev-vdW-DF2": -2.34, "RPBE": -1.58}, {"member": "SnH₄(g) → SnH₃* + H*", "note": "Its own record lists a doubt.", "r²SCAN+rVV10": -2.46, "HSE06-D3(BJ)": -2.58, "rev-vdW-DF2": -2.24, "RPBE": -1.91}], "agreement": {"margin": 0.03, "all methods but RPBE": {"on_each_member's_sign": {"agree": 17, "disagree": 0}, "on_each_pair's_order": {"agree": 103, "disagree": 12, "too_close_to_tell": 21}}, "all methods": {"on_each_member's_sign": {"agree": 17, "disagree": 0}, "on_each_pair's_order": {"agree": 61, "disagree": 50, "too_close_to_tell": 25}}, "HSE06-D3(BJ) against r²SCAN+rVV10": {"on_each_member's_sign": {"agree": 17, "disagree": 0}, "on_each_pair's_order": {"agree": 104, "disagree": 11, "too_close_to_tell": 21}, "mean_difference": -0.116, "mean_absolute_difference_as_percent_of_the_mean_size": 5.8, "mean_absolute_difference_in_changes_between_members_as_percent_of_their_mean_size": 55.6}, "rev-vdW-DF2 against r²SCAN+rVV10": {"on_each_member's_sign": {"agree": 17, "disagree": 0}, "on_each_pair's_order": {"agree": 115, "disagree": 0, "too_close_to_tell": 21}, "mean_difference": 0.21, "mean_absolute_difference_as_percent_of_the_mean_size": 8.9, "mean_absolute_difference_in_changes_between_members_as_percent_of_their_mean_size": 13.1}, "RPBE against r²SCAN+rVV10": {"on_each_member's_sign": {"agree": 17, "disagree": 0}, "on_each_pair's_order": {"agree": 79, "disagree": 31, "too_close_to_tell": 26}, "mean_difference": 0.63, "mean_absolute_difference_as_percent_of_the_mean_size": 26.7, "mean_absolute_difference_in_changes_between_members_as_percent_of_their_mean_size": 81.3}}}]}